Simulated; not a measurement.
{"formula": "Sn2P2Se6", "space_group": "P2_1/c", "property": "point defect", "of": {"defect": "F on Se's site", "site": ["Se", "4e", 0.1048, 0.1881, 0.9412]}, "method": {"name": "r²SCAN+rVV10 supercell at one k-point, searched from several starting structures in PBEsol, corrected for its size, and set against HSE06's band edges", "program": "VASP 6.6.1, with our DFT code for the band edges and the permittivity, and pydefect 0.10.1 for the correction"}, "notes": ["Charges from +1 to −1 were calculated, in a supercell of 60 atoms whose images lie 10.3 Å apart. There, at one mean-value k-point, away from Γ, VASP relaxed 13 defect structures with PBEsol, and then, with r²SCAN+rVV10, the best at each charge that the defect held. A relaxation stops, often at its first step in the second functional, once it is predicted to gain under 4 meV more in the first or 8 meV in the second, and that gain is counted. One that runs out of steps may have up to 50 meV left. The size correction (after Kumagai and Oba) uses a static permittivity of 29 to 60 by axis. Of three sites it is on the one that is lowest at a charge of +1, by 0.23 and 0.43 eV in PBEsol. Its other charges were started only there, and on another site its levels may differ.", "Only the nearest neighbours are listed, so longer bonds may be left out.", "The remaining notes are on the crystal's structure and ground state.", "The gap in r²SCAN+rVV10 is typically 20 to 30% too narrow, by our tests."], "caution": "Some of these results are doubtful; see the notes after them.", "structure": {"cell": {"a": 6.852, "b": 7.673, "c": 11.909, "beta": 124.36}, "sites": [["Sn", "4e", 0.2482, 0.128, 0.2891], ["P", "4e", 0.1224, 0.6062, 0.0673], ["Se", "4e", 0.1048, 0.1881, 0.9412], ["Se", "4e", 0.2912, 0.6985, 0.9646], ["Se", "4e", 0.3783, 0.0065, 0.7669]], "relaxed_in": "r²SCAN+rVV10", "starting_structure": "a measured one from the Crystallography Open Database"}, "values": {"host_band_gap_eV": 1.71, "stable_charges": [1, -1], "further_charges_may_be_stable": true, "transition_levels": [{"charges": "+1/-1", "above_valence_band_eV": 0.85, "below_conduction_band_eV": 0.87}], "formation_energy_with_fermi_level_at_valence_band_top_eV": {"+1": -0.03, "-1": 1.66}, "formation_energy_with_fermi_level_in_mid_gap_eV": 0.8, "growth_for_these_energies": {"favours_the_defect": "most", "chemical_potentials_from_elements_at_0_K_eV": {"F": -3.39, "Se": -0.2}, "in_equilibrium_with": ["the phases into which the crystal would decompose, in its place", "elemental P", "solid SnSe₂ from the Materials Project", "solid SnP₂Se₆ (structure by analogy)", "solid PF₅ from the Materials Project"]}}, "ground_state": {"method": "r²SCAN+rVV10", "program": "our DFT code", "energy_above_hull_meV_per_atom": 12, "magnetic_order": "none"}, "notes_on_the_results": {"notes": ["Aligned by the mean electrostatic potential, HSE06's valence-band top lies 0.19 eV below r²SCAN+rVV10's, and its conduction-band bottom 0.17 eV above r²SCAN+rVV10's, whose gap is 1.35 eV with the supercell's settings. These values leave out spin–orbit coupling, which narrows the ground state's gap by 0.03 eV. Unless it is said below, a deep level stays put while those edges move, so its depth changes by that edge's shift.", "The level (+1/−1) is where those two charges cross, but the charge 0 may be stable between them, since the search for a trapped hole found only one that has at most a quarter of its orbital on any one atom, and whose depth this method can't give. Such a carrier can still be a small polaron that one atom shares with its neighbours. By r²SCAN or r²SCAN+rVV10, with the self-interaction taken out, most that we examined had over two thirds of their orbital on seven atoms. The charge of +1 may not be stable at all, since the state at a charge of 0 may lie lower.", "At a charge of +1, it has 1 P at 1.60 Å, where Se had 1 P at 2.18 Å, and lies 0.7 Å off the site. At a charge of −1, it has 2 Sn at 2.11 to 2.31 Å, where Se had 1 P at 2.18 Å (of which 1 P is now 2.90 Å away), and lies 1.3 Å off the site, and one Sn atom has moved 0.8 Å towards the defect's site.", "These energies put the crystal 12 meV per atom above its competing phases of other formulas, which is within the functional's error, so it is taken as level with them, which narrows the chemical potentials' range or fixes them.", "These further numbers aren't settled. A state at a charge of 0 isn't counted, since a carrier might trap itself more deeply. If it is counted, then by r²SCAN+rVV10's own states, at +1, 0 and −1, (0/−1) lies 0.00 eV inside the valence band. A carrier in a wide orbital is counted from its band edge there, and moves with it from r²SCAN to HSE06. The energy of a hole in a wide orbital depends on the cell. At its one k-point, the perfect crystal's highest filled level lies 0.25 eV below the valence-band top. At a charge of 0 the search for a trapped hole found one that is bound by 0.30 eV, but only 23% of it lies on its leading atom. The distortion that traps the hole costs 0.50 eV, so that its light would peak at 0.92 eV.", "F₂ is taken as no richer than at 1000 K and 1 bar, and all else is at 0 K. With the Fermi level less than 0.03 eV above the valence-band top, or less than 0.05 eV below the conduction-band bottom, its energy is below zero, so it would form until it had pushed the Fermi level back.", "Another form of this crystal is 2 meV per atom lower, so this one may be unstable to a distortion that this supercell can't hold."], "on_the_method": {"known_error": "Twenty donors' levels were 0.15 eV from measured ones on average, but the seven deeper than 0.1 eV were 0.4 off and the worst 1.4; formation energies were 0.5 eV off for Schottky and Frenkel pairs, nearly all in halides, and a like calculation of neutral oxygen vacancies was 0.8 eV off."}}, "run_times": {"this_property": ["Our DFT code, r²SCAN single point (20 atoms, 24 k-points): 20 s on 4 vCPUs (AMD EPYC).", "Our DFT code, r²SCAN single point (20 atoms, 72 k-points): 13 s on 16 vCPUs (AMD EPYC).", "Our DFT code, r²SCAN single point with band energies, 3 runs (20 atoms, 24 k-points): from 14 s (bands at 44 k-points) to 22 s (bands at 71 k-points) on 16 vCPUs (AMD EPYC), summing to 52 s.", "Our DFT code, HSE06 single point with band energies (20 atoms, 36 k-points, bands at 6 k-points): 5.8 min on 32 vCPUs (AMD EPYC).", "Our DFT code, r²SCAN single point with band energies (20 atoms, 36 k-points, bands at 4 k-points): 24 s on 4 vCPUs (AMD EPYC).", "Our DFT code, r²SCAN DFPT Γ-point phonons, permittivity and Born charges with their ground state (20 atoms, 36 k-points, further k-points of its own for the field's response): 3.4 min on 16 vCPUs (AMD EPYC).", "Our DFT code, r²SCAN DFPT Γ-point phonons with their ground state (20 atoms, 120 k-points): 3.2 min on 16 vCPUs (AMD EPYC).", "pydefect, finite-size charge corrections, 33 runs: 2 to 3 s each on 4 vCPUs, summing to 85 s.", "Its runs, timed or not, include those on the perfect crystal, and any on an element, but not those behind its hull of competing phases."]}}